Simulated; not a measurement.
{"formula": "NaCaAlF6·H2O", "space_group": "P2_1/c", "property": "band gap under pressure", "method": {"name": "r²SCAN, from cells of slightly less and more volume with the shape and atoms relaxed, at 0 K", "program": "dft", "known_error": "In our tests of r²SCAN on nine mostly stiff crystals without moments, the gap's dE/d ln V was on average 1.0 eV from the measured one and its dE/dP 7 meV per GPa, though a soft crystal's error per GPa can be many times that."}, "notes": ["The remaining notes are on the crystal's structure and ground state.", "The gap of a halide in r²SCAN is typically 25 to 35% too narrow, by our tests."], "structure": {"cell": {"a": 5.546, "b": 5.515, "c": 16.065, "beta": 96.2}, "sites": [["Na", "4e", 0.247, 0.134, 0.2522], ["Ca", "4e", 0.3112, 0.6711, 0.4013], ["Al", "4e", 0.2171, 0.6755, 0.1394], ["O", "4e", 0.2989, 0.1577, 0.0075], ["H", "4e", 0.1926, 0.102, 0.0482], ["H", "4e", 0.2419, 0.1804, 0.4917], ["F", "4e", 0.0524, 0.5344, 0.6256], ["F", "4e", 0.064, 0.0092, 0.3733], ["F", "4e", 0.1825, 0.6984, 0.2504], ["F", "4e", 0.2406, 0.66, 0.0291], ["F", "4e", 0.4034, 0.0909, 0.6595], ["F", "4e", 0.4901, 0.6388, 0.6573]], "relaxed_in": "r²SCAN", "starting_structure": "a measured one from the Crystallography Open Database"}, "values": {"gap_slope_with_pressure_meV_per_GPa": 65.9, "gap_slope_with_log_volume_eV": -4.64, "least_direct_gap_slope_with_log_volume_eV": -4.64, "hydrostatic_bulk_modulus_GPa": 70.4}, "ground_state": {"method": "r²SCAN", "program": "dft", "energy_above_hull_meV_per_atom": 0, "band_gap_eV": 7.77, "magnetic_order": "none"}, "notes_on_the_results": {"notes": ["With 2% less and more volume (steps of 0.02 in ln V), and the shape and atoms relaxed, the pressure changes by +1.48 and −1.34 GPa, which is a bulk modulus of 70.4 GPa. Each 1% of volume changes a by 0.38%, b by 0.32% and c by 0.28%, and the angles too.", "The r²SCAN gap changes by +94 meV when squeezed and by −91 meV when stretched, so dE/d ln V is −4.64 eV and dE/dP is 65.9 meV per GPa.", "The gap stays direct, so the least direct gap has nearly the same slope."]}, "run_times": {"this_property": ["r²SCAN relaxation in a fixed cell, 9 runs (48 atoms, 100 k-points): from 45 s (3 steps) to 2.4 min (6 steps) on 16 vCPUs (Intel Xeon), summing to 12 min.", "r²SCAN single point with band energies, 3 runs (48 atoms, bands at 48 k-points): from 13 s (24 k-points) to 29 s (18 k-points) on 16 vCPUs, summing to 64 s.", "Together these used 3.6 vCPU-hours."]}}